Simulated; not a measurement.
{"formula": "Tl3In(AsO4)2", "space_group": "C2/m", "property": "refractive index and optical absorption", "method": {"name": "r²SCAN by independent particles, moved to HSE06's gap, without excitons, local fields, phonons or spin–orbit coupling", "program": "dft", "known_error": "In our tests on 54 crystals with direct gaps over 1.2 eV, it missed the refractive index measured below the gap by 3% on average, while Abbe numbers were about a quarter too high, and absorption near the edge was often only half the measured."}, "notes": ["Local fields, which are strong in a molecule or a molecular ion, would lower the index most along its bonds, and can halve the birefringence. If p, d or f levels of Tl form a band edge, spin–orbit coupling mixes them, which can brighten a weak or forbidden transition, though not one that parity forbids, and can shrink the spread between polarisations.", "The onsets share the error of HSE06's gap. In our tests on 150 semiconductors to which it gave 1 to 4 eV, HSE06 missed the measured gap by 0.3 eV on average, and was up to about 1 eV too narrow in ionic ones.", "Coordinates of k are in the reciprocal axes of the conventional cell.", "The remaining notes are on the crystal's structure and ground state.", "The gap in r²SCAN is typically 20 to 30% too narrow, by our tests.", "With spin–orbit coupling a gap in r²SCAN is usually too narrow, so it needn't be nearer the real one than the gap without."], "caution": "Some of these results are doubtful; see the notes after them.", "values": {"refractive_index_at_long_wavelengths": 2.07, "electronic_permittivity": 4.3, "refractive_index_at_589_nm": 2.15, "refractive_index_at_589_nm_by_polarisation": {"along b": 2.11, "at 17° from c": 2.12, "at 17° from a": 2.21}, "birefringence_at_long_wavelengths": 0.085, "birefringence_at_589_nm": 0.102, "abbe_number": 19, "onset_of_direct_absorption_at_1_per_μm_eV": 3.76, "onset_above_band_gap_eV": 0.07, "onset_of_direct_absorption_at_10_per_μm_eV": 4.04, "direct_absorption_at_589_nm_per_μm": 0, "efficiency_of_an_ideal_solar_cell_0.5_μm_thick_by_direct_absorption_percent": 0.4}, "structure": {"cell": {"a": 9.388, "b": 5.774, "c": 8.405, "beta": 90.59}, "sites": [["Tl", "2a", 0, 0, 0], ["Tl", "4i", 0.3097, 0, 0.7932], ["In", "2c", 0, 0, 0.5], ["As", "4i", 0.3467, 0, 0.3153], ["O", "4i", 0.2294, 0, 0.4655], ["O", "4i", 0.2662, 0, 0.1369], ["O", "8j", 0.0426, 0.2634, 0.6779]], "relaxed_in": "r²SCAN", "starting_structure": "a calculated one, made by putting other elements into a structure from the Materials Project or the Crystallography Open Database and relaxing it with the learned potential PET-OMat"}, "ground_state": {"method": "r²SCAN", "program": "dft", "energy_above_hull_meV_per_atom": 16, "magnetic_order": "none"}, "notes_on_the_results": {"notes": ["Every transition is moved up by 0.64 eV, which makes the least direct gap 3.76 eV, as in HSE06. The band gap in HSE06 is 3.69 eV, and without phonons nothing is absorbed between the two.", "The transition across r²SCAN's least direct gap, at the zone-boundary point k = (0.5, 0.5, −0.5), is weak: its Kane energy 2|p|²/m is 0.90 eV, as a mean over polarisations. The first transition at that point whose mean Kane energy is 1 eV or more lies 1.28 eV higher.", "Some polarisation reaches 1 per μm at 3.76 eV, and at 3.88 eV all of them do, a spread of 0.12 eV. The first polarisation lies at 42° from c and the last at 30° from c, 71° apart.", "Up to 11 eV, the mean ε₂, smoothed by 0.1 eV, has peaks of 5.0 at 5.7 eV and 5.1 at 6.8 eV.", "Spin–orbit coupling, which is left out, narrows the least direct gap by 0.15 eV, and may move the onsets by as much."]}, "run_times": {"this_property": ["HSE06 single point with band energies (14 atoms, 24 k-points, bands at 3 k-points): 19 s on 16 vCPUs (Intel Xeon).", "r²SCAN single point with independent-particle optics (14 atoms, 75 k-points, 112 bands, k·p interpolation between the k-points): 79 s on 4 vCPUs (Intel Xeon).", "r²SCAN single point with independent-particle optics (14 atoms, 75 k-points, 1 k-point for the optics, 24 empty bands): 20 s on 4 vCPUs (Intel Xeon).", "Together these used 12 vCPU-minutes."]}}